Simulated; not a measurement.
{"formula": "SrSiN2", "space_group": "P2_1/c", "property": "point defect", "of": {"defect": "Fe on Sr's site"}, "method": {"name": "HSE06 supercell at one k-point, with the atoms held where r²SCAN left them after a search in PBEsol, and corrected for its size", "program": "VASP 6.6.1, with our DFT code for the band gap and the permittivities, and pydefect 0.10.1 for the correction", "known_error": "Twelve levels of V to Ni in five semiconductors, none an oxide or halide, lay 0.2 eV too near the valence band on average and up to 0.75."}, "notes": ["Charges from +4 to −4 were calculated, in a supercell of 64 atoms whose images lie 9.6 Å apart. There, at one mean-value k-point, away from Γ, VASP relaxed 46 defect structures with PBEsol, and then, with r²SCAN, the best at each charge that the defect held. A relaxation stops, often at its first step in the second functional, once it is predicted to gain under 4 meV more in the first or 8 meV in the second, and that gain is counted. One that runs out of steps may have up to 50 meV left. The size correction (after Kumagai and Oba) uses a static permittivity of 13.7 to 16.0 by axis.", "VASP then ran HSE06 on six of the defect's structures and on the perfect cell, with the atoms held. Those are the states that were stable in r²SCAN or might become so, and the hybrid hasn't tested any other charge. The valence-band top is the perfect cell's highest level, moved by r²SCAN's step from its k-point to the true top, and the gap of 4.1 eV is HSE06's by our DFT code.", "Where Fe has a partly filled d or f shell, its levels are less sure, since its structures and spins are r²SCAN's, and a hybrid too can misplace such a shell.", "An electron that might trap itself beside it wasn't sought. Places off the site weren't searched at a charge of 0, and so small an ion may lie lower at one. Only the nearest neighbours are listed, so longer bonds may be left out.", "The remaining notes are on the crystal's structure and ground state.", "The gap in r²SCAN is typically 20 to 30% too narrow, by our tests."], "caution": "Some of these results are doubtful; see the notes after them.", "values": {"host_band_gap_eV": 4.08, "stable_charges": [1, 0, -1], "transition_levels": [{"charges": "+1/0", "above_valence_band_eV": 0.01, "below_conduction_band_eV": 4.06}, {"charges": "0/-1", "above_valence_band_eV": 2.51, "below_conduction_band_eV": 1.57}]}, "structure": {"cell": {"a": 5.995, "b": 7.273, "c": 5.509, "beta": 113.49}, "sites": [["Sr", "4e", 0.1617, 0.0707, 0.3241], ["Si", "4e", 0.3926, 0.6413, 0.4343], ["N", "4e", 0.2819, 0.7274, 0.1188], ["N", "4e", 0.2932, 0.0899, 0.9162]], "relaxed_in": "r²SCAN", "starting_structure": "a measured one from the Crystallography Open Database"}, "ground_state": {"method": "r²SCAN", "program": "our DFT code", "energy_above_hull_meV_per_atom": 0, "magnetic_order": "none"}, "notes_on_the_results": {"notes": ["As the Fermi level rises through the gap, the defect's charge goes from +1 to 0, then −1. (+1/0) lies 0.01 eV above the valence-band top and 4.06 eV below the conduction-band bottom. (0/−1) lies 2.51 eV above the valence-band top and 1.57 eV below the conduction-band bottom.", "At a charge of 0, with four unpaired electrons and 95% of the atoms' spin on one Fe, it has 4 N at 2.09 to 3.02 Å, where Sr had 7 N at 2.58 to 3.04 Å and 1 Si at 3.09 Å (of which 1 Si is now 3.69 Å away and 3 N are now 3.37 to 3.78 Å away), and lies 0.6 Å off the site. At a charge of −1, with three unpaired electrons and 98% of the atoms' spin on one Fe, it has 5 N at 2.09 to 3.17 Å, where Sr had 7 N at 2.58 to 3.04 Å and 1 Si at 3.09 Å (of which 1 Si is now 3.82 Å away and 2 N are now 3.50 to 3.96 Å away), and lies 0.7 Å off the site. At a charge of +1, with five unpaired electrons and 86% of the atoms' spin on one Fe, it has 4 N at 1.99 to 3.17 Å, where Sr had 7 N at 2.58 to 3.04 Å and 1 Si at 3.09 Å (of which 1 Si is now 3.81 Å away and 3 N are now 3.37 to 3.92 Å away), and lies 0.8 Å off the site, and one N atom has moved 0.8 Å towards the defect's site.", "Where this defect's charge is −3 or −4, an atom has left its site, or a carrier lies some way off, so the defect has no clear centre. The size correction's point charge is then put at whichever of several places, among the defect's parts, makes the correction largest. One point charge describes so extended a defect only roughly, so those energies and their levels are less sure.", "The level (+1/0) lies so near the valence-band top that the charge +1 may not be stable. HSE06 often makes so wide a gap too narrow, by a few tenths of an eV or, in the widest, by over 2 eV, so levels may lie further from one edge or both than is given, and one just inside the true gap may be missed.", "At one or more charges, the potentials at the distant atoms, on which the correction for the supercell's size is aligned, disagree among themselves. So that correction is unusually uncertain there, and the values that it's likeliest to spoil aren't given."]}, "run_times": {"this_property": ["Our DFT code, r²SCAN single point (16 atoms, 48 k-points): 7 s on 4 vCPUs (AMD EPYC).", "Our DFT code, HSE06 single point with band energies (16 atoms, 24 k-points, bands at 3 k-points): 47 s on 16 vCPUs (AMD EPYC).", "Our DFT code, r²SCAN single point with band energies (16 atoms, 90 k-points, bands at 4 k-points): 13 s on 4 vCPUs (AMD EPYC).", "Our DFT code, r²SCAN DFPT Γ-point phonons, permittivity and Born charges with their ground state (16 atoms, 48 k-points, further k-points of its own for the field's response): 28 s on 16 vCPUs (AMD EPYC).", "pydefect, finite-size charge corrections, 60 runs: 2 to 4 s each on 4 vCPUs, summing to 2.6 min.", "Its runs, timed or not, include those on the perfect crystal, and the semilocal search for the defect's structures."]}}